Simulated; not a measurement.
{"formula": "C11H7N5", "space_group": "Cc", "property": "band gap", "method": {"name": "HSE06, without phonons or spin–orbit coupling, but for the values that name the coupling", "program": "dft", "known_error": ""}, "notes": ["HSE06's band edges were sought on its k-mesh, at points where the ground state's bands lie at or near their edges, and where its own levels pointed to a narrower gap. So a place that symmetry doesn't fix is usually taken from those bands, and is only rough.", "Coordinates of k are in the reciprocal axes of the conventional cell."], "values": {"band_gap_eV": 3.71, "gap_type": "indirect", "valence_top_at": "zone-boundary point k = (0.5, 0.5, 0)", "conduction_bottom_at": "Γ", "least_direct_gap_eV": 3.78, "least_direct_gap_at": "near k = (0.31, 0, −0.01)", "band_gap_with_spin_orbit_eV": 3.71}, "structure": {"cell": {"a": 10.009, "b": 14.553, "c": 7.102, "beta": 117.43}, "sites": [["C", "4a", 0, 0.0064, 0], ["C", "4a", 0.0119, 0.1629, 0.495], ["C", "4a", 0.0575, 0.094, 0.0058], ["C", "4a", 0.058, 0.3596, 0.9678], ["C", "4a", 0.0805, 0.0742, 0.5074], ["C", "4a", 0.0944, 0.2483, 0.499], ["C", "4a", 0.165, 0.4235, 0.9749], ["C", "4a", 0.2002, 0.1016, 0.0224], ["C", "4a", 0.2259, 0.0635, 0.5269], ["C", "4a", 0.2848, 0.023, 0.0347], ["C", "4a", 0.3042, 0.4062, 0.9808], ["H", "4a", 0.0229, 0.3081, 0.4741], ["H", "4a", 0.1327, 0.2473, 0.3777], ["H", "4a", 0.1955, 0.2554, 0.6517], ["H", "4a", 0.2474, 0.1693, 0.0273], ["H", "4a", 0.2914, 0.1237, 0.5338], ["H", "4a", 0.3966, 0.03, 0.0475], ["H", "4a", 0.4909, 0.346, 0.4967], ["N", "4a", 0.1463, 0.484, 0.4797], ["N", "4a", 0.2632, 0.4417, 0.4876], ["N", "4a", 0.3598, 0.4924, 0.9878], ["N", "4a", 0.3769, 0.3285, 0.9818], ["N", "4a", 0.4692, 0.1932, 0.461]], "relaxed_in": "r²SCAN+rVV10", "starting_structure": "a measured one from the Crystallography Open Database"}, "ground_state": {"method": "r²SCAN+rVV10", "program": "dft", "energy_above_hull_meV_per_atom": 277, "band_gap_eV": 3.04, "magnetic_order": "none"}, "notes_on_the_results": {"notes": ["Spin–orbit coupling doesn't change the gap in r²SCAN on this structure, and so is taken not to change HSE06's.", "The remaining notes are on the crystal's structure and ground state.", "Its volume ends 5% smaller than in the measured structure from which it began. The calculation leaves out thermal and zero-point expansion."]}, "run_times": {"this_property": ["HSE06 single point with band energies (46 atoms, 18 k-points, bands at 6 k-points): 39 s on 16 vCPUs (AMD EPYC).", "r²SCAN single point, 2 runs (46 atoms): 11 s (24 k-points) and 17 s (90 k-points) on 16 vCPUs (AMD EPYC).", "r²SCAN single point with band energies, 3 runs (46 atoms, 24 k-points): from 9 s (bands at 10 k-points) to 24 s (bands at 67 k-points) on 16 vCPUs (AMD EPYC), summing to 45 s.", "r²SCAN+SOC single point with band energies (46 atoms, 24 k-points, with a search for the band edges over many further k-points): 79 s on 16 vCPUs (AMD EPYC).", "Together these used 51 vCPU-minutes.", "Of these, the runs added for a study of the band edges with spin–orbit coupling (methods run: r²SCAN, r²SCAN+SOC) used 41 vCPU-minutes.", "A calculation may also rest on runs that weren't added for it."]}}